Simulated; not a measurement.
{"formula": "Ag3PS4", "space_group": "Pmn2_1", "property": "spin–orbit splittings at the band edges", "method": {"name": "r²SCAN with spin–orbit coupling", "program": "dft", "known_error": "In our tests on 11 semiconductors with no atom heavier than tellurium, r²SCAN's split-off energies were typically 5% under the measured ones (in Carrier and Wei, arXiv:cond-mat/0403409), while its gaps are usually too narrow, and its spin splittings have had only one test against measurement (Sakano et al., arXiv:1205.3005)."}, "notes": ["The bands, and so the gap, were made self-consistent with spin–orbit coupling, with no atom moved.", "The remaining notes are on the crystal's structure and ground state.", "r²SCAN puts Cu's and Ag's filled d levels too high, so such a compound's gap is typically 0.6 to 1.1 eV too narrow, and can close."], "values": {"r²SCAN_gap_without_the_coupling_eV": 1.52, "r²SCAN_gap_with_the_coupling_eV": 1.52, "valence_top_at": "Γ", "conduction_bottom_at": "Γ", "valence_spin_splitting_meV": 1, "valence_spin_splitting_coefficient_α_eV_Å": 0.08, "conduction_spin_splitting_meV": 0, "conduction_spin_splitting_coefficient_α_eV_Å": "under 0.05"}, "measured": ["Measured: band gap 2.43 eV (powder, diffuse reflectance).", "Measured: optical gap 2.43 eV (at room temperature, by diffuse reflectance)."], "structure": {"cell": {"a": 7.638, "b": 6.907, "c": 6.51}, "sites": [["Ag", "2a", 0, 0.1479, 0], ["Ag", "4b", 0.2234, 0.2996, 0.4452], ["P", "2a", 0, 0.8054, 0.4688], ["S", "2a", 0, 0.0763, 0.6011], ["S", "2a", 0, 0.8084, 0.1543], ["S", "4b", 0.2202, 0.6568, 0.567]], "relaxed_in": "r²SCAN", "starting_structure": "a measured one from the Crystallography Open Database"}, "ground_state": {"method": "r²SCAN", "program": "dft", "energy_above_hull_meV_per_atom": 0, "magnetic_order": "none"}, "notes_on_the_results": {"notes": ["Without the coupling, neither edge is a threefold level that lies clear of the other bands, so no split-off energy is given.", "Spins at the valence edge: the band's two branches lie within 1 meV of each other. Near Γ they part by 2αk, with a linear coefficient α of 0.08 eV Å along [1 0 0] and next to nothing across it. The spins circle round the point at right angles to k, in Rashba's pattern. Their component along any one axis makes up at most 78% of their squared length, with each direction of k weighted by its splitting squared.", "Spins at the conduction edge: the band's two branches lie within 1 meV of each other. Near Γ they have no splitting that is linear in k, or one with a coefficient under 0.05 eV Å."]}, "run_times": {"this_property": ["r²SCAN+SOC single point with band energies (16 atoms, 36 k-points, with a search for the band edges): 6.0 min on 16 vCPUs (Intel Xeon)."]}}